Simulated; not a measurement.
{"molecule": "TiCl3(OPh)", "what": "How trichloro(phenoxo)titanium ionises, takes up an electron and breaks into ions, in the gas", "formula": "C6H5Cl3OTi", "ligands": {"OPh": "phenoxo"}, "about": "Each species is calculated as one molecule in vacuum, in its lowest form found. Molecules are chosen to fill series, and some have never been made.", "series": ["The ions of MCl3(OPh), in the gas", "The ions of TiCl3X, in the gas", "Ions by the loss of Cl from MCl3(OPh), in the gas", "Ions by the loss of Cl from TiCl3X, in the gas", "Ions by the loss of OPh from MCl3(OPh), in the gas", "Ions by the loss of X from TiCl3X, in the gas"], "method": {"program": "PySCF 2.15.1, with density fitting. Our own code converges most of its orbitals, by direct minimisation, moves the atoms, and does some of its sums in a faster order.", "structures": "Relaxed in ωB97X-D3(BJ) and def2-TZVP (def2-SVP on C and H past 12 atoms), with core potentials beyond Kr, and with diffuse s and p functions for an anion. Differences of its forces gave the harmonic vibrations. Hirshfeld's charges and spins rest on spherical, spin-restricted Hartree–Fock atoms in their ground configurations, with fractional fillings.", "search": "A neutral's shapes, conformers and spins were searched with the learned potential OrbMol-v2, and then with DFT. Each ion was relaxed in its likely spins, first in def2-SVP, from the neutral's structure, from forms that the potential proposed and, with up to 8 atoms, from stretched and bent ones. It's the lowest form that any start reached, even if its bonds changed. Other isomers weren't searched for, and may lie lower.", "energies": "Differences of single points on those structures, with all electrons and scalar relativity (X2C), in x2c-TZVPPall with diffuse s, p and d functions (on H, x2c-TZVPall with a diffuse s). Each electronic state is the lowest found in ωB97X-D3(BJ), and the other methods start from it. Open shells are unrestricted, and so is a singlet where that was found to lower it. The main method is ωB97M-V, whose VV10 term is added after convergence, and B2GP-PLYP is a double hybrid. Each species has the spin that is lowest in ωB97M-V, unless all three other functionals put another lower. PBE0, and r²SCAN more so, tend to spread a hole or an extra electron too widely, which makes such ions too stable. An anion counts only if it holds its electron, in ωB97M-V and at its own structure, since the energy of one that doesn't depends on the basis.", "shared_terms": "Every method's value includes the same spin–orbit shift, from two-component X2C with Boettger's screening, in a split-valence basis, with 30% exact and 70% non-collinear Slater exchange, whose spin part is scaled where a transition metal's spin would otherwise change. In tests that scaling itself lowered a state by up to 0.14 eV (2% of an ionisation energy), and which states had it isn't recorded. The shift can also miss much of a degenerate level's lowering, which matters most in small radicals of heavy metals. Adiabatic values and thresholds are for 0 K, with the same unscaled zero-point energies. Vertical ones have none. An affinity is positive where the anion lies below the neutral.", "neutrals_whose_search_was_refined_in_PBE0-D3(BJ)_in_dft": ["TiCl3(OPh)", "TiCl3", "OPh"]}, "checks_against_measurements": ["On 24 measured vertical ionisation energies of transition metals' compounds (d⁰ and d¹⁰ halides and oxides, metallocenes and two carbonyls), ωB97M-V is off by a mean of 0.22 eV (2.3%), which passes the limit of 5% that was set beforehand, as do its trends. It had no case like this one, so this counts as unchecked.", "On 23 measured adiabatic ionisation energies of transition metals' compounds (small oxides, carbonyls, Cp compounds and three monofluorides), ωB97M-V is off by a mean of 0.22 eV (2.9%), which passes the limit of 5% that was set beforehand, as do its trends. It had no case like this one, so this counts as unchecked.", "On 36 measured adiabatic electron affinities of transition metals' compounds (mostly oxides and carbonyls, with only two halides), ωB97M-V is off by a mean of 0.20 eV (9.8%), which passes the limit of 12% that was set beforehand, as do its trends. It had no case like this one, so this counts as unchecked.", "On 14 measured vertical detachment energies (two thirds of them of metal halides' closed-shell anions), ωB97M-V is off by a mean of 0.13 eV (2.7%), but that is too few to judge. It gave no value for 1 more. Its mean signed error is -2.0%, and its largest is 0.22 eV. Its differences between related molecules are 17% off, and 5 of the 5 that are clearly not zero have the right sign. The other methods' mean errors are PBE0-D3(BJ) 11.1% on 14, r²SCAN-D4 15.0% on 14, B2GP-PLYP-D3(BJ) 5.4% on 14, CCSD(T) 1.2% on 14.", "On 16 measured thresholds of dissociative ionisation (of halomethanes, three hydrides and three carbonyls), ωB97M-V is off by a mean of 0.25 eV (2.1%), which passes the limit of 3% that was set beforehand, as do its trends. It had no case like this one, so this counts as unchecked.", "Vertical affinities and the other thresholds have no check of their own."], "check_of_the_search": "120 of these molecules, of up to 25 atoms, were drawn at random and calculated again from other starts, with twice the search. Of 63 main-group ones, 59 kept their ionisation energies and adiabatic affinity within 0.05 eV (about 0.5% of an ionisation energy), and in 1 a value changed by over 0.2 eV or only one search found the ion. Of 57 with a transition metal, 54 kept their ionisation energies and adiabatic affinity within 0.05 eV (about 0.5% of an ionisation energy), and in none a value changed by over 0.2 eV or only one search found the ion.", "check_in_a_second_code": "Psi4 1.11 repeated ωB97M-V's single points for 56 small molecules drawn at random, from its own first guess and with no search for the electronic state. Of 99 adiabatic ionisation energies and affinities, 88 agree within 0.02 eV (about 0.2% of an ionisation energy, or 1% of an affinity), and 9 differ by over 0.1 eV. In 8 of those Psi4's total energies are the higher, as they would be if it stopped in a higher state. The median difference is 0.3 meV. ", "doubts": ["For 53 smaller compounds of Ti(IV), ωB97M-V's adiabatic affinities were a median 0.24 eV (14%) above CCSD(T)'s, its covalent bond energies 0.31 eV (8%) below, and its thresholds of attachment 0.37 eV (15%) below. The double hybrid's medians were within about 0.1 eV.", "Some of these results are doubtful; see the notes after them."], "ionisation": {"vertical_ionisation_energy": {"eV": {"ωB97M-V": 9.04, "PBE0-D3(BJ)": 8.96, "r²SCAN-D4": 8.86, "B2GP-PLYP-D3(BJ)": 9.12}, "agreement": "They agree on its sign, and span 0.26 eV (3% of ωB97M-V's).", "of_which_eV": {"spin–orbit": 0.0}}, "adiabatic_ionisation_energy": {"eV": {"ωB97M-V": 8.54, "PBE0-D3(BJ)": 8.49, "r²SCAN-D4": 8.44, "B2GP-PLYP-D3(BJ)": 8.66}, "agreement": "They agree on its sign, and span 0.22 eV (3% of ωB97M-V's).", "of_which_eV": {"zero-point": -0.02, "spin–orbit": 0.0}}, "the_ion's_relaxation_from_the_neutral's_structure_in_ωB97M-V_eV": -0.47, "the_orbital_that_is_emptied_in_ωB97M-V": {"percent_on": {"C 2p": 81, "O 2p": 12}, "rms_radius_Å": 2.1, "without_that_electron_it_is_a": "doublet"}}, "attachment": {"vertical_electron_affinity": {"eV": {"ωB97M-V": 2.01, "PBE0-D3(BJ)": 1.81, "r²SCAN-D4": 1.47, "B2GP-PLYP-D3(BJ)": 1.58}, "agreement": "They agree on its sign, and span 0.54 eV (27% of ωB97M-V's).", "of_which_eV": {"spin–orbit": 0.0}}, "adiabatic_electron_affinity": {"eV": {"ωB97M-V": 2.74, "PBE0-D3(BJ)": 2.47, "r²SCAN-D4": 2.1, "B2GP-PLYP-D3(BJ)": 2.29}, "agreement": "They agree on its sign, and span 0.64 eV (23% of ωB97M-V's).", "of_which_eV": {"zero-point": 0.05, "spin–orbit": 0.0}}, "anion's_vertical_detachment_energy": {"eV": {"ωB97M-V": 3.3, "PBE0-D3(BJ)": 2.99, "r²SCAN-D4": 2.49, "B2GP-PLYP-D3(BJ)": 2.74}, "agreement": "They agree on its sign, and span 0.81 eV (25% of ωB97M-V's).", "of_which_eV": {"spin–orbit": 0.0}}, "the_ion's_relaxation_from_the_neutral's_structure_in_ωB97M-V_eV": -0.68, "the_extra_electron's_orbital_in_the_relaxed_anion_in_ωB97M-V": {"percent_on": {"Ti 3d": 73, "Cl 3p": 15, "beyond the free atoms' filled and partly filled shells": 9}, "rms_radius_Å": 1.3, "without_that_electron_it_is_a": "singlet"}}, "breaking": {"a_threshold_is": "The least energy that an electron has to bring, for two parts at rest in their lowest forms. An ion can appear later than that, since no barrier or rate of breaking is calculated, and attachment happens only at the molecule's resonances, which aren't calculated either. A negative threshold means that the step gives out energy. To break a bond into neutrals or an ion pair, an electron usually has to excite the molecule first, which can take several eV more than the energy given. Only the breaks that are listed were calculated, and another, such as one within a ligand or the loss of H2 or HX, may need less.", "breaks": [{"parts": [{"species": "TiCl2(OPh)", "name": "dichloro(phenoxo)titanium", "spins": {"TiCl2(OPh)": "doublet", "TiCl2(OPh)⁺": "singlet", "TiCl2(OPh)⁻": "triplet"}, "in_ωB97M-V_eV": {"adiabatic ionisation energy": 8.29, "adiabatic electron affinity": 1.79}}, {"species": "Cl", "name": "chlorine atom", "spins": {"Cl": "doublet", "Cl⁺": "triplet", "Cl⁻": "singlet"}, "in_ωB97M-V_eV": {"adiabatic ionisation energy": 12.99, "adiabatic electron affinity": 3.59}}], "thresholds": [{"bond dissociation energy at 0 K": "TiCl3(OPh) → TiCl2(OPh) + Cl", "eV": {"ωB97M-V": 3.75, "PBE0-D3(BJ)": 3.92, "r²SCAN-D4": 4.26, "B2GP-PLYP-D3(BJ)": 4.12}, "agreement": "They agree on its sign, and span 0.51 eV (14% of ωB97M-V's).", "of_which_eV": {"zero-point": -0.06, "spin–orbit": -0.04}}, {"dissociative ionisation": "e⁻ + TiCl3(OPh) → TiCl2(OPh)⁺ + Cl + 2 e⁻", "eV": {"ωB97M-V": 12.04, "PBE0-D3(BJ)": 11.94, "r²SCAN-D4": 11.95, "B2GP-PLYP-D3(BJ)": 11.91}, "agreement": "They agree on its sign, and span 0.13 eV (1% of ωB97M-V's).", "of_which_eV": {"zero-point": -0.04, "spin–orbit": -0.04}, "dissociation_energy_of_TiCl3(OPh)⁺_into_these_in_ωB97M-V_eV": 3.5}, {"dissociative ionisation": "e⁻ + TiCl3(OPh) → TiCl2(OPh) + Cl⁺ + 2 e⁻", "eV": {"ωB97M-V": 16.74, "PBE0-D3(BJ)": 16.89, "r²SCAN-D4": 17.29, "B2GP-PLYP-D3(BJ)": 17.01}, "agreement": "They agree on its sign, and span 0.55 eV (3% of ωB97M-V's).", "of_which_eV": {"zero-point": -0.06, "spin–orbit": -0.01}, "dissociation_energy_of_TiCl3(OPh)⁺_into_these_in_ωB97M-V_eV": 8.19}, {"dissociative attachment": "e⁻ + TiCl3(OPh) → TiCl2(OPh)⁻ + Cl", "eV": {"ωB97M-V": 1.96, "PBE0-D3(BJ)": 2.24, "r²SCAN-D4": 2.76, "B2GP-PLYP-D3(BJ)": 2.52}, "agreement": "They agree on its sign, and span 0.80 eV (41% of ωB97M-V's).", "of_which_eV": {"zero-point": -0.11, "spin–orbit": -0.04}, "dissociation_energy_of_TiCl3(OPh)⁻_into_these_in_ωB97M-V_eV": 4.7}, {"dissociative attachment": "e⁻ + TiCl3(OPh) → TiCl2(OPh) + Cl⁻", "eV": {"ωB97M-V": 0.16, "PBE0-D3(BJ)": 0.4, "r²SCAN-D4": 0.69, "B2GP-PLYP-D3(BJ)": 0.62}, "agreement": "They agree on its sign, and span 0.53 eV (331% of ωB97M-V's).", "of_which_eV": {"zero-point": -0.06, "spin–orbit": 0.0}, "dissociation_energy_of_TiCl3(OPh)⁻_into_these_in_ωB97M-V_eV": 2.9}, {"ion pair": "e⁻ + TiCl3(OPh) → TiCl2(OPh)⁺ + Cl⁻ + e⁻", "eV": {"ωB97M-V": 8.46, "PBE0-D3(BJ)": 8.42, "r²SCAN-D4": 8.38, "B2GP-PLYP-D3(BJ)": 8.4}, "agreement": "They agree on its sign, and span 0.08 eV (1% of ωB97M-V's).", "of_which_eV": {"zero-point": -0.04, "spin–orbit": 0.0}}]}, {"parts": [{"species": "TiCl3", "name": "titanium trichloride", "spins": {"TiCl3": "doublet", "TiCl3⁺": "singlet", "TiCl3⁻": "triplet"}, "in_ωB97M-V_eV": {"adiabatic ionisation energy": 9.18, "adiabatic electron affinity": 2.18}}, {"species": "OPh", "name": "phenoxyl radical", "spins": {"OPh": "doublet", "OPh⁺": "singlet", "OPh⁻": "singlet"}, "in_ωB97M-V_eV": {"adiabatic ionisation energy": 8.56, "adiabatic electron affinity": 2.2}}], "thresholds": [{"bond dissociation energy at 0 K": "TiCl3(OPh) → TiCl3 + OPh", "eV": {"ωB97M-V": 3.04, "PBE0-D3(BJ)": 3.17, "r²SCAN-D4": 3.43, "B2GP-PLYP-D3(BJ)": 3.7}, "agreement": "They agree on its sign, and span 0.66 eV (22% of ωB97M-V's).", "of_which_eV": {"zero-point": -0.12, "spin–orbit": 0.0}}, {"dissociative ionisation": "e⁻ + TiCl3(OPh) → TiCl3⁺ + OPh + 2 e⁻", "eV": {"ωB97M-V": 12.21, "PBE0-D3(BJ)": 12.14, "r²SCAN-D4": 12.1, "B2GP-PLYP-D3(BJ)": 12.46}, "agreement": "They agree on its sign, and span 0.36 eV (3% of ωB97M-V's).", "of_which_eV": {"zero-point": -0.09, "spin–orbit": 0.0}, "dissociation_energy_of_TiCl3(OPh)⁺_into_these_in_ωB97M-V_eV": 3.67}, {"dissociative ionisation": "e⁻ + TiCl3(OPh) → TiCl3 + OPh⁺ + 2 e⁻", "eV": {"ωB97M-V": 11.6, "PBE0-D3(BJ)": 11.88, "r²SCAN-D4": 12.19, "B2GP-PLYP-D3(BJ)": 12.09}, "agreement": "They agree on its sign, and span 0.59 eV (5% of ωB97M-V's).", "of_which_eV": {"zero-point": -0.09, "spin–orbit": 0.0}, "dissociation_energy_of_TiCl3(OPh)⁺_into_these_in_ωB97M-V_eV": 3.05}, {"dissociative attachment": "e⁻ + TiCl3(OPh) → TiCl3⁻ + OPh", "eV": {"ωB97M-V": 0.86, "PBE0-D3(BJ)": 1.13, "r²SCAN-D4": 1.59, "B2GP-PLYP-D3(BJ)": 1.7}, "agreement": "They agree on its sign, and span 0.84 eV (98% of ωB97M-V's).", "of_which_eV": {"zero-point": -0.14, "spin–orbit": 0.0}, "dissociation_energy_of_TiCl3(OPh)⁻_into_these_in_ωB97M-V_eV": 3.6}, {"dissociative attachment": "e⁻ + TiCl3(OPh) → TiCl3 + OPh⁻", "eV": {"ωB97M-V": 0.84, "PBE0-D3(BJ)": 1.01, "r²SCAN-D4": 1.27, "B2GP-PLYP-D3(BJ)": 1.3}, "agreement": "They agree on its sign, and span 0.46 eV (55% of ωB97M-V's).", "of_which_eV": {"zero-point": -0.15, "spin–orbit": 0.0}, "dissociation_energy_of_TiCl3(OPh)⁻_into_these_in_ωB97M-V_eV": 3.58}, {"ion pair": "e⁻ + TiCl3(OPh) → TiCl3⁻ + OPh⁺ + e⁻", "eV": {"ωB97M-V": 9.42, "PBE0-D3(BJ)": 9.84, "r²SCAN-D4": 10.36, "B2GP-PLYP-D3(BJ)": 10.09}, "agreement": "They agree on its sign, and span 0.94 eV (10% of ωB97M-V's).", "of_which_eV": {"zero-point": -0.11, "spin–orbit": 0.0}}]}], "notes": ["In ωB97M-V the lowest dissociative ionisation here is e⁻ + TiCl3(OPh) → TiCl3 + OPh⁺ + 2 e⁻, at 11.60 eV. Another is lower in r²SCAN-D4 and B2GP-PLYP-D3(BJ).", "In ωB97M-V the lowest dissociative attachment here is e⁻ + TiCl3(OPh) → TiCl2(OPh) + Cl⁻, at 0.16 eV. It's the lowest in the other methods too."]}, "structures": [{"species": "TiCl3(OPh)", "spin": "singlet", "in_ωB97X-D3(BJ)": {"parts": [{"part": "Ti", "count": 1, "Hirshfeld_charge_e": 0.49}, {"part": "Cl", "count": 3, "distances_Å": {"Ti–Cl": 2.18}, "Hirshfeld_charge_e": -0.14}, {"part": "OPh", "count": 1, "distances_Å": {"Ti–O": 1.729}, "Hirshfeld_charge_e": -0.06}], "angles_degrees": {"Cl–Ti–Cl": [110], "Cl–Ti–O": [108, 109]}, "zero_point_energy_eV": 2.728, "atoms_Å": "Ti 0.000 0.000 0.000; Cl 1.097 0.789 1.710; Cl -1.695 -1.194 0.671; Cl -0.684 1.631 -1.274; C 2.717 -2.616 -1.481; C 3.542 -3.203 -2.441; C 3.513 -2.759 -3.766; C 2.657 -1.719 -4.134; C 1.825 -1.121 -3.187; C 1.869 -1.579 -1.869; O 1.059 -0.998 -0.933; H 2.722 -2.947 -0.440; H 4.213 -4.016 -2.150; H 4.161 -3.225 -4.513; H 2.633 -1.367 -5.169; H 1.147 -0.306 -3.451"}}, {"species": "TiCl3(OPh)⁺", "spin": "doublet", "⟨S²⟩_in_ωB97M-V": 0.77, "starts_relaxed": {"by the learned potential": 24, "by DFT": 3}, "in_ωB97X-D3(BJ)": {"parts": [{"part": "Ti", "count": 1, "Hirshfeld_charge_e": 0.53, "Hirshfeld_spin": 0.01}, {"part": "Cl", "count": 2, "distances_Å": {"Ti–Cl": 2.131}, "Hirshfeld_charge_e": -0.04, "Hirshfeld_spin": 0.01}, {"part": "Cl", "count": 1, "distances_Å": {"Ti–Cl": 2.142}, "Hirshfeld_charge_e": -0.06, "Hirshfeld_spin": 0.0}, {"part": "OPh", "count": 1, "distances_Å": {"Ti–O": 1.874}, "Hirshfeld_charge_e": 0.6, "Hirshfeld_spin": 0.97}], "angles_degrees": {"Cl–Ti–Cl": [111, 112], "Cl–Ti–O": [107, 108]}, "zero_point_energy_eV": 2.707, "atoms_Å": "Ti 0.000 0.000 0.000; Cl 0.980 1.038 1.582; Cl -1.663 -1.133 0.701; Cl -0.613 1.367 -1.531; C 2.814 -2.783 -1.451; C 3.569 -3.311 -2.465; C 3.478 -2.763 -3.773; C 2.614 -1.671 -4.059; C 1.848 -1.124 -3.063; C 1.935 -1.673 -1.732; O 1.230 -1.184 -0.772; H 2.849 -3.167 -0.429; H 4.243 -4.150 -2.276; H 4.084 -3.191 -4.577; H 2.566 -1.271 -5.075; H 1.172 -0.284 -3.239"}}, {"species": "TiCl3(OPh)⁻", "spin": "doublet", "⟨S²⟩_in_ωB97M-V": 0.75, "starts_relaxed": {"by the learned potential": 24, "by DFT": 3}, "in_ωB97X-D3(BJ)": {"parts": [{"part": "Ti", "count": 1, "Hirshfeld_charge_e": 0.35, "Hirshfeld_spin": 0.89}, {"part": "Cl", "count": 3, "distances_Å": {"Ti–Cl": 2.292}, "Hirshfeld_charge_e": -0.32, "Hirshfeld_spin": 0.01}, {"part": "OPh", "count": 1, "distances_Å": {"Ti–O": 1.865}, "Hirshfeld_charge_e": -0.38, "Hirshfeld_spin": 0.01}], "angles_degrees": {"Cl–Ti–Cl": [109, 110], "Cl–Ti–O": [105, 117]}, "zero_point_energy_eV": 2.674, "atoms_Å": "Ti 0.000 0.000 0.000; Cl 2.259 -0.203 0.326; Cl -1.119 -0.393 1.972; Cl -0.713 -1.516 -1.578; C -3.020 1.491 -0.822; C -4.225 2.106 -1.161; C -4.256 3.433 -1.602; C -3.055 4.142 -1.701; C -1.843 3.538 -1.365; C -1.811 2.203 -0.920; O -0.634 1.646 -0.606; H -2.998 0.453 -0.479; H -5.156 1.536 -1.078; H -5.206 3.909 -1.867; H -3.060 5.182 -2.045; H -0.897 4.081 -1.437"}}], "notes_on_the_results": {"doubts": ["ωB97M-V lies 0.42 eV outside the other functionals' range for e⁻ + TiCl3(OPh) → TiCl3⁻ + OPh⁺ + e⁻ (and over 0.3 eV for the anion's vertical detachment energy), so the main value is unsure. In smaller compounds of transition metals where it did so, CCSD(T) usually lay towards the others.", "The triplet of TiCl2(OPh)⁺ lies too close to its singlet to be sure of its spin.", "In the reference determinant of B2GP-PLYP-D3(BJ), OPh is a mixture of spins (⟨S²⟩ is 0.97, against 0.75 for a pure doublet), which makes B2GP-PLYP-D3(BJ) less sure."]}, "run_times": ["ωB97X-D3(BJ) relaxations of a neutral species, with its vibrations, and its single points in four functionals and with spin–orbit coupling, and its ions at that structure, its Hartree–Fock orbitals and its dipole in small fields, in PySCF (16 atoms): 1,234 s on 16 vCPUs (Intel Xeon).", "search over the ions' shapes, conformers and spins, with the learned potential OrbMol-v2, 4 runs (4 to 16 atoms): 21 to 95 s each on 4 vCPUs (AMD EPYC).", "ωB97X-D3(BJ) relaxations of a cation, with its vibrations, and its single points in four functionals and with spin–orbit coupling, in PySCF (16 atoms): 1,104 s on 16 vCPUs (AMD EPYC).", "ωB97X-D3(BJ) relaxations of an anion, with its vibrations, and its single points in four functionals and with spin–orbit coupling, in PySCF (16 atoms): 1,915 s on 16 vCPUs (AMD EPYC).", "search over shapes, conformers and spins, with the learned potential OrbMol-v2 (15 atoms): 33 s on 4 vCPUs (AMD EPYC).", "ωB97X-D3(BJ) relaxations of a neutral species, with its vibrations, and its single points in four functionals and with spin–orbit coupling, and its ions at that structure, its Hartree–Fock orbitals and its dipole in small fields, in PySCF, 2 runs (12 to 15 atoms): 668 to 2,801 s each on 8 vCPUs (AMD EPYC, Intel Xeon).", "ωB97X-D3(BJ) relaxations of a cation, with its vibrations, and its single points in four functionals and with spin–orbit coupling, in PySCF, 2 runs (12 to 15 atoms): 761 to 1,932 s each on 8 vCPUs (AMD EPYC).", "ωB97X-D3(BJ) relaxations of an anion, with its vibrations, and its single points in four functionals and with spin–orbit coupling, in PySCF, 2 runs (12 to 15 atoms): 886 to 2,722 s each on 8 vCPUs (AMD EPYC).", "ωB97X-D3(BJ) relaxations of a neutral species, with its vibrations, and its single points in four functionals and with spin–orbit coupling, and its ions at that structure, its Hartree–Fock orbitals and its dipole in small fields, in PySCF, 2 runs (1 to 4 atoms): 20 to 705 s each on 4 vCPUs (AMD EPYC).", "ωB97X-D3(BJ) relaxations of a cation, with its vibrations, and its single points in four functionals and with spin–orbit coupling, in PySCF, 2 runs (1 to 4 atoms): 14 to 594 s each on 4 vCPUs (AMD EPYC).", "ωB97X-D3(BJ) relaxations of an anion, with its vibrations, and its single points in four functionals and with spin–orbit coupling, in PySCF, 2 runs (1 to 4 atoms): 13 to 838 s each on 4 vCPUs (AMD EPYC)."]}